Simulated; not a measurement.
{"formula": "SrAl4O7", "space_group": "C2/c", "property": "point defect", "of": {"defect": "Si on Al's site", "site": ["Al", "8f", 0.1685, 0.0867, 0.7942]}, "method": {"name": "r²SCAN supercell at one k-point, searched from several starting structures in PBEsol, corrected for its size, and set against HSE06's band edges", "program": "VASP 6.6.1, with our DFT code for the band edges and the permittivity, and pydefect 0.10.1 for the correction", "known_error": "Twenty donors' levels were 0.15 eV from measured ones on average, but the seven deeper than 0.1 eV were 0.4 off and the worst 1.4; formation energies were 0.5 eV off for Schottky and Frenkel pairs, nearly all in halides, and a like calculation of neutral oxygen vacancies was 0.8 eV off."}, "notes": ["Charges from +1 to −1 were calculated, in a supercell of 96 atoms whose images lie 10.6 Å apart. There, at one mean-value k-point, away from Γ, VASP relaxed twelve defect structures with PBEsol, and then, with r²SCAN, the best at each charge that the defect held. A relaxation stops, often at its first step in the second functional, once it is predicted to gain under 4 meV more in the first or 8 meV in the second, and that gain is counted. One that runs out of steps may have up to 50 meV left. The size correction (after Kumagai and Oba) uses a static permittivity of 5.8 to 9.1 by axis. Of two sites it is on the one that is lowest at a charge of +1, by 0.27 eV in PBEsol. Its other charges were started only there, and on another site its levels may differ.", "The remaining notes are on the crystal's structure and ground state.", "The gap in r²SCAN is typically 20 to 30% too narrow, by our tests."], "caution": "Some of these results are doubtful; see the notes after them.", "structure": {"cell": {"a": 13.059, "b": 9.03, "c": 5.549, "beta": 106.18}, "sites": [["Sr", "4e", 0, 0.1894, 0.25], ["Al", "8f", 0.1215, 0.4402, 0.7654], ["Al", "8f", 0.1685, 0.0867, 0.7942], ["O", "4e", 0, 0.475, 0.25], ["O", "8f", 0.119, 0.0377, 0.045], ["O", "8f", 0.1249, 0.259, 0.6704], ["O", "8f", 0.1903, 0.445, 0.0971]], "relaxed_in": "r²SCAN", "starting_structure": "a measured one from the Crystallography Open Database"}, "values": {"host_band_gap_eV": 5.55, "stable_charges": [1, 0], "further_charges_may_be_stable": true, "transition_levels": [{"charges": "+1/0", "above_valence_band_eV": null, "below_conduction_band_eV": null}], "formation_energy_with_fermi_level_at_valence_band_top_eV": {"+1": -3.18, "0": null, "-1": 7.52}, "formation_energy_with_fermi_level_in_mid_gap_eV": -0.41, "growth_for_these_energies": {"favours_the_defect": "most", "chemical_potentials_from_elements_at_0_K_eV": {"Si": 0.0, "Al": -0.95}, "in_equilibrium_with": ["the phases into which the crystal would decompose, in its place", "elemental Si", "solid SrAl₁₂O₁₉ from the Materials Project", "solid Sr₄Al₁₄O₂₅ from the Materials Project", "solid Sr₂Al₂SiO₇ from the Materials Project"]}, "unpaired_electrons": {"+1": 0, "0": 1}}, "ground_state": {"method": "r²SCAN", "program": "our DFT code", "energy_above_hull_meV_per_atom": 13, "magnetic_order": "none"}, "notes_on_the_results": {"notes": ["Aligned by the mean electrostatic potential, HSE06's valence-band top lies 0.84 eV below r²SCAN's, and its conduction-band bottom 0.23 eV above r²SCAN's, whose gap is 4.48 eV with the supercell's settings. Unless it is said below, a deep level stays put while those edges move, so its depth changes by that edge's shift.", "It isn't known whether the defect can turn negative.", "At a charge of +1, it has 4 O at 1.62 to 1.68 Å, where Al had 4 O at 1.73 to 1.80 Å. At a charge of 0 the defect has the localised electron. 34% of its orbital is on one Si, with 43% in all on two O nearby. The Si's 4 bonds to O, of 1.62 to 1.68 Å, lengthen by between 0.07 and 0.15 Å. The Si moves 0.32 Å relative to those neighbours.", "At a charge of −1 it or the atoms near it can rearrange, but the best such structure that was found misses being stable by 0.31 eV where it comes nearest: it has 4 O at 1.76 to 2.00 Å, where Al had 4 O at 1.73 to 1.80 Å, and lies 0.5 Å off the site, and one O atom has moved 0.8 Å off its site.", "These energies put the crystal 13 meV per atom above its competing phases of other formulas, which is within the functional's error, so it is taken as level with them, which narrows the chemical potentials' range or fixes them.", "The following capture's numbers are only for information, and aren't settled, since the energy of one of its two charges isn't. At a charge of 0 the defect can capture a hole from the valence-band top, which frees 4.84 eV. The atoms then move, by 4.7 amu^½ Å in mass-weighted distance, and give 2.89 eV to phonons, so the emission peaks at 1.95 eV. Of that relaxation, 0.43 eV is the correction for the cell's size, mostly for the ions' polarisation beyond it. The motion and its forces are only those within the cell. By the forces that set off that motion, the phonons' mean energy is 61 meV, and so the Huang–Rhys factor is 48. That makes the band 0.99 eV wide at half its height in the cold, and 1.09 eV at 300 K. The two states' parabolas cross 0.33 eV up, which is the classical barrier to capture without light. Any error in HSE06's gap passes into these energies.", "At a charge of 0 the electron is loosely trapped. In our tests such ones came out up to 1.1 eV deeper than in HSE06, so that charge's energy and levels aren't settled.", "These numbers aren't settled, and are only for information. With the Fermi level at the valence-band top, the formation energy came out at 1.66 eV at a charge of 0. A localised carrier's energy is from an orbital of the distorted cell without it, and moves with its band edge from r²SCAN to HSE06. Counted from the valence-band top, the runs put the level (+1/0) at 4.84 eV.", "O₂ is taken as no richer than at 1000 K and 1 bar, and all else is at 0 K. With the Fermi level less than 3.18 eV above the valence-band top its energy is below zero, so it would form until it had pushed the Fermi level back.", "Only the nearest neighbours are listed, so longer bonds may be left out. HSE06 often makes so wide a gap too narrow, by a few tenths of an eV or, in the widest, by over 2 eV, so levels may lie further from one edge or both than is given, and one just inside the true gap may be missed. The edges' error also passes into the formation energies of charged states, and of those with a shallow or localised carrier."]}, "run_times": {"this_property": ["Our DFT code, r²SCAN single point (24 atoms, 32 k-points): 7 s on 4 vCPUs (AMD EPYC 9R45).", "Our DFT code, HSE06 single point (24 atoms, 24 k-points): 47 s on 16 vCPUs (AMD EPYC).", "Our DFT code, r²SCAN single point with band energies (24 atoms, 60 k-points, bands at 4 k-points): 12 s on 4 vCPUs (AMD EPYC).", "Our DFT code, r²SCAN DFPT Γ-point phonons, permittivity and Born charges with their ground state (24 atoms, 32 k-points, further k-points of its own for the field's response): 2.1 min on 4 vCPUs (Intel Xeon 6975P-C).", "pydefect, finite-size charge corrections, 14 runs: 2 to 3 s each on 4 vCPUs, summing to 34 s.", "Its runs, timed or not, include those on the perfect crystal, and any on an element, but not those behind its hull of competing phases."]}}